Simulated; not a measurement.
{"series": "the step X–H + NH₃ → X–NH₂ + H₂ (X is the site's own atom), at the dangling bonds in a stack of GeO₂ on Ge(001)", "what_changes": "the site", "about": "These values are gathered from the members' own records, and the series may have further members that aren't given here. A pair of members is compared in the methods that have both. The methods disagree on it if two put it in opposite orders, each by more than any stated margin, and it's otherwise too close to tell if one is within that margin. Signs are counted likewise. A percentage is null where the mean size is within the margin. Agreement between methods doesn't show that they're right.", "quantities": [{"quantity": "the barrier from the start, in eV", "methods_and_checks": ["Plane-wave PAW DFT, with waves that fade out about a cutoff of 510 eV and end at 561, the one k-point (¼, ¼, ¼) and 0.01 eV of Gaussian smearing. A learned potential proposed each route, and r²SCAN and HSE06 each relaxed its ends and its elastic band, unless a member's note says otherwise. The other hybrids are single points on HSE06's path, and the other functionals on r²SCAN's. Each member has its own lowest route, so the partner atoms can differ, as well as what the series changes. A route has a start and an end. Each is this route's own local minimum, with the reactants or the products side by side, and their lowest form can lie well under it. Against 10 measured activation energies of H₂'s reaction with dangling bonds and of the H's loss, with zero-point terms, HSE06 was 0.35 eV off on average (16% of their size). That missed our marks, but beat predicting no change between like cases. The others' mean misses were: HISS 0.36 eV (17%), r²SCAN 0.39 eV (18%). At the Si and Ge of a channel, its barriers counted from H₂ in the gas were on average 0.33 eV too low (21%), and its energies to free an H atom 0.48 eV too high (18%). Some of the measured barriers count from H₂ dissolved in the oxide, which could move that first error by 0.1 eV (6%) either way. Those are all in Si, SiGe, SiC or SiO₂, and no other material's, passivant's or step's energy was checked."], "members": [{"member": "a dangling bond on Ge, backed by three Ge, at H98, 0.9 Å into the Ge from interface 1, Ge(001) under GeO₂", "note": "In HSE06 and r²SCAN the program warned that an end may lie above its minimum, which would make the barrier from it too low."}, {"member": "a dangling bond on Ge, backed by three O, at H104, 3.7 Å into the amorphous GeO₂ from interface 2, Ge(001) under GeO₂", "note": "In HSE06 and r²SCAN the step between the relaxed ends differs from its name, as Ge103–N195 is bonded at both ends. In r²SCAN the path passes a well of at least 0.39 eV, so it is more than one step, and only one of its tops was climbed. In r²SCAN another route's end, with the products placed otherwise, lies 0.20 eV under this one's, so the barrier from there is that much higher.", "HSE06": 1.28, "HISS": 1.33, "r²SCAN": 1.27, "r²SCAN+rVV10": 1.25, "RPBE": 1.48}, {"member": "a dangling bond on Ge, backed by two Ge and one O, at H99, 0.9 Å into the Ge from interface 1, Ge(001) under GeO₂", "note": "In HSE06 and r²SCAN the step between the relaxed ends differs from its name, as Ge90–N195 also breaks and Ge126–N195 also forms. In HSE06 and r²SCAN the program warned that an end may lie above its minimum, which would make the barrier from it too low. In HSE06 and r²SCAN an atom over 5 Å away moves by over 0.4 Å between the ends, so the energies may include a change in the stack itself. In HSE06 the path passes a well of at least 0.56 eV, so it is more than one step, and only one of its tops was climbed. In HSE06 the path dips at least 0.08 eV under its start on that side of the top, so the barrier from that dip is higher. In r²SCAN the path passes a well of at least 0.65 eV, so it is more than one step, and only one of its tops was climbed. In r²SCAN the path dips at least 0.20 eV under its start on that side of the top, so the barrier from that dip is higher.", "HSE06": 1.49, "HISS": 1.68, "r²SCAN": 1.4, "r²SCAN+rVV10": 1.38, "RPBE": 1.26}]}, {"quantity": "the reverse barrier, in eV", "methods_and_checks": ["Plane-wave PAW DFT, with waves that fade out about a cutoff of 510 eV and end at 561, the one k-point (¼, ¼, ¼) and 0.01 eV of Gaussian smearing. A learned potential proposed each route, and r²SCAN and HSE06 each relaxed its ends and its elastic band, unless a member's note says otherwise. The other hybrids are single points on HSE06's path, and the other functionals on r²SCAN's. Each member has its own lowest route, so the partner atoms can differ, as well as what the series changes. A route has a start and an end. Each is this route's own local minimum, with the reactants or the products side by side, and their lowest form can lie well under it. Against 10 measured activation energies of H₂'s reaction with dangling bonds and of the H's loss, with zero-point terms, HSE06 was 0.35 eV off on average (16% of their size). That missed our marks, but beat predicting no change between like cases. The others' mean misses were: HISS 0.36 eV (17%), r²SCAN 0.39 eV (18%). At the Si and Ge of a channel, its barriers counted from H₂ in the gas were on average 0.33 eV too low (21%), and its energies to free an H atom 0.48 eV too high (18%). Some of the measured barriers count from H₂ dissolved in the oxide, which could move that first error by 0.1 eV (6%) either way. Those are all in Si, SiGe, SiC or SiO₂, and no other material's, passivant's or step's energy was checked."], "members": [{"member": "a dangling bond on Ge, backed by three Ge, at H98, 0.9 Å into the Ge from interface 1, Ge(001) under GeO₂", "note": "In HSE06 and r²SCAN the program warned that an end may lie above its minimum, which would make the barrier from it too low.", "HSE06": 1.66, "r²SCAN": 1.61, "r²SCAN+rVV10": 1.59, "RPBE": 1.65}, {"member": "a dangling bond on Ge, backed by three O, at H104, 3.7 Å into the amorphous GeO₂ from interface 2, Ge(001) under GeO₂", "note": "In HSE06 and r²SCAN the step between the relaxed ends differs from its name, as Ge103–N195 is bonded at both ends. In r²SCAN the path passes a well of at least 0.39 eV, so it is more than one step, and only one of its tops was climbed. In r²SCAN another route's end, with the products placed otherwise, lies 0.20 eV under this one's, so the barrier from there is that much higher.", "HSE06": 0.99, "HISS": 1.11, "r²SCAN": 0.98, "r²SCAN+rVV10": 0.97, "RPBE": 1.11}, {"member": "a dangling bond on Ge, backed by two Ge and one O, at H99, 0.9 Å into the Ge from interface 1, Ge(001) under GeO₂", "note": "In HSE06 and r²SCAN the step between the relaxed ends differs from its name, as Ge90–N195 also breaks and Ge126–N195 also forms. In HSE06 and r²SCAN the program warned that an end may lie above its minimum, which would make the barrier from it too low. In HSE06 and r²SCAN an atom over 5 Å away moves by over 0.4 Å between the ends, so the energies may include a change in the stack itself. In HSE06 the path passes a well of at least 0.56 eV, so it is more than one step, and only one of its tops was climbed. In HSE06 the path dips at least 0.08 eV under its start on that side of the top, so the barrier from that dip is higher. In r²SCAN the path passes a well of at least 0.65 eV, so it is more than one step, and only one of its tops was climbed. In r²SCAN the path dips at least 0.20 eV under its start on that side of the top, so the barrier from that dip is higher.", "HSE06": 1.93, "HISS": 2.12, "r²SCAN": 1.94, "r²SCAN+rVV10": 1.93, "RPBE": 1.75}]}, {"quantity": "the reaction energy, in eV", "methods_and_checks": ["Plane-wave PAW DFT, with waves that fade out about a cutoff of 510 eV and end at 561, the one k-point (¼, ¼, ¼) and 0.01 eV of Gaussian smearing. A learned potential proposed each route, and r²SCAN and HSE06 each relaxed its ends and its elastic band, unless a member's note says otherwise. The other hybrids are single points on HSE06's path, and the other functionals on r²SCAN's. Each member has its own lowest route, so the partner atoms can differ, as well as what the series changes. A route has a start and an end. Each is this route's own local minimum, with the reactants or the products side by side, and their lowest form can lie well under it. Against 10 measured activation energies of H₂'s reaction with dangling bonds and of the H's loss, with zero-point terms, HSE06 was 0.35 eV off on average (16% of their size). That missed our marks, but beat predicting no change between like cases. The others' mean misses were: HISS 0.36 eV (17%), r²SCAN 0.39 eV (18%). At the Si and Ge of a channel, its barriers counted from H₂ in the gas were on average 0.33 eV too low (21%), and its energies to free an H atom 0.48 eV too high (18%). Some of the measured barriers count from H₂ dissolved in the oxide, which could move that first error by 0.1 eV (6%) either way. Those are all in Si, SiGe, SiC or SiO₂, and no other material's, passivant's or step's energy was checked."], "members": [{"member": "a dangling bond on Ge, backed by three Ge, at H98, 0.9 Å into the Ge from interface 1, Ge(001) under GeO₂", "note": "In HSE06 and r²SCAN the program warned that an end may lie above its minimum, which would make the barrier from it too low.", "HSE06": 0.21, "HISS": 0.2, "r²SCAN": 0.22, "r²SCAN+rVV10": 0.24, "RPBE": 0.13}, {"member": "a dangling bond on Ge, backed by three O, at H104, 3.7 Å into the amorphous GeO₂ from interface 2, Ge(001) under GeO₂", "note": "In HSE06 and r²SCAN the step between the relaxed ends differs from its name, as Ge103–N195 is bonded at both ends. In r²SCAN the path passes a well of at least 0.39 eV, so it is more than one step, and only one of its tops was climbed. In r²SCAN another route's end, with the products placed otherwise, lies 0.20 eV under this one's, so the barrier from there is that much higher.", "HSE06": 0.28, "HISS": 0.23, "r²SCAN": 0.29, "r²SCAN+rVV10": 0.28, "RPBE": 0.37}, {"member": "a dangling bond on Ge, backed by two Ge and one O, at H99, 0.9 Å into the Ge from interface 1, Ge(001) under GeO₂", "note": "In HSE06 and r²SCAN the step between the relaxed ends differs from its name, as Ge90–N195 also breaks and Ge126–N195 also forms. In HSE06 and r²SCAN the program warned that an end may lie above its minimum, which would make the barrier from it too low. In HSE06 and r²SCAN an atom over 5 Å away moves by over 0.4 Å between the ends, so the energies may include a change in the stack itself. In HSE06 the path passes a well of at least 0.56 eV, so it is more than one step, and only one of its tops was climbed. In HSE06 the path dips at least 0.08 eV under its start on that side of the top, so the barrier from that dip is higher. In r²SCAN the path passes a well of at least 0.65 eV, so it is more than one step, and only one of its tops was climbed. In r²SCAN the path dips at least 0.20 eV under its start on that side of the top, so the barrier from that dip is higher.", "HSE06": -0.44, "HISS": -0.45, "r²SCAN": -0.54, "r²SCAN+rVV10": -0.55, "RPBE": -0.49}], "agreement": {"margin": 0.05, "all methods": {"on_each_member's_sign": {"agree": 3, "disagree": 0}, "on_each_pair's_order": {"agree": 2, "disagree": 0, "too_close_to_tell": 1}}, "HISS against HSE06": {"on_each_member's_sign": {"agree": 3, "disagree": 0}, "on_each_pair's_order": {"agree": 2, "disagree": 0, "too_close_to_tell": 1}, "mean_difference": -0.0233, "mean_absolute_difference_as_percent_of_the_mean_size": 7.5, "mean_absolute_difference_in_changes_between_members_as_percent_of_their_mean_size": 5.6}, "r²SCAN against HSE06": {"on_each_member's_sign": {"agree": 3, "disagree": 0}, "on_each_pair's_order": {"agree": 3, "disagree": 0}, "mean_difference": -0.0267, "mean_absolute_difference_as_percent_of_the_mean_size": 12.9, "mean_absolute_difference_in_changes_between_members_as_percent_of_their_mean_size": 15.3}, "r²SCAN+rVV10 against HSE06": {"on_each_member's_sign": {"agree": 3, "disagree": 0}, "on_each_pair's_order": {"agree": 2, "disagree": 0, "too_close_to_tell": 1}, "mean_difference": -0.0267, "mean_absolute_difference_as_percent_of_the_mean_size": 15.1, "mean_absolute_difference_in_changes_between_members_as_percent_of_their_mean_size": 19.4}, "RPBE against HSE06": {"on_each_member's_sign": {"agree": 3, "disagree": 0}, "on_each_pair's_order": {"agree": 3, "disagree": 0}, "mean_difference": -0.0133, "mean_absolute_difference_as_percent_of_the_mean_size": 23.7, "mean_absolute_difference_in_changes_between_members_as_percent_of_their_mean_size": 23.6}}}, {"quantity": "the top's height over the separated reactants, with the site neutral, any molecule in the gas and any carrier at the band edge of Ge, in eV", "methods_and_checks": ["Plane-wave PAW DFT, with waves that fade out about a cutoff of 510 eV and end at 561, the one k-point (¼, ¼, ¼) and 0.01 eV of Gaussian smearing. A learned potential proposed each route, and r²SCAN and HSE06 each relaxed its ends and its elastic band, unless a member's note says otherwise. The other hybrids are single points on HSE06's path, and the other functionals on r²SCAN's. Each member has its own lowest route, so the partner atoms can differ, as well as what the series changes. A route has a start and an end. Each is this route's own local minimum, with the reactants or the products side by side, and their lowest form can lie well under it. Against 10 measured activation energies of H₂'s reaction with dangling bonds and of the H's loss, with zero-point terms, HSE06 was 0.35 eV off on average (16% of their size). That missed our marks, but beat predicting no change between like cases. The others' mean misses were: HISS 0.36 eV (17%), r²SCAN 0.39 eV (18%). At the Si and Ge of a channel, its barriers counted from H₂ in the gas were on average 0.33 eV too low (21%), and its energies to free an H atom 0.48 eV too high (18%). Some of the measured barriers count from H₂ dissolved in the oxide, which could move that first error by 0.1 eV (6%) either way. Those are all in Si, SiGe, SiC or SiO₂, and no other material's, passivant's or step's energy was checked."], "members": [{"member": "a dangling bond on Ge, backed by three Ge, at H98, 0.9 Å into the Ge from interface 1, Ge(001) under GeO₂", "note": "In HSE06 and r²SCAN the program warned that an end may lie above its minimum, which would make the barrier from it too low."}, {"member": "a dangling bond on Ge, backed by three O, at H104, 3.7 Å into the amorphous GeO₂ from interface 2, Ge(001) under GeO₂", "note": "In HSE06 and r²SCAN the step between the relaxed ends differs from its name, as Ge103–N195 is bonded at both ends. In r²SCAN the path passes a well of at least 0.39 eV, so it is more than one step, and only one of its tops was climbed. In r²SCAN another route's end, with the products placed otherwise, lies 0.20 eV under this one's, so the barrier from there is that much higher.", "HSE06": 1.64, "HISS": 1.69, "r²SCAN": 1.34, "r²SCAN+rVV10": 1.07, "RPBE": 2.23}, {"member": "a dangling bond on Ge, backed by two Ge and one O, at H99, 0.9 Å into the Ge from interface 1, Ge(001) under GeO₂", "note": "In HSE06 and r²SCAN the step between the relaxed ends differs from its name, as Ge90–N195 also breaks and Ge126–N195 also forms. In HSE06 and r²SCAN the program warned that an end may lie above its minimum, which would make the barrier from it too low. In HSE06 and r²SCAN an atom over 5 Å away moves by over 0.4 Å between the ends, so the energies may include a change in the stack itself. In HSE06 the path passes a well of at least 0.56 eV, so it is more than one step, and only one of its tops was climbed. In HSE06 the path dips at least 0.08 eV under its start on that side of the top, so the barrier from that dip is higher. In r²SCAN the path passes a well of at least 0.65 eV, so it is more than one step, and only one of its tops was climbed. In r²SCAN the path dips at least 0.20 eV under its start on that side of the top, so the barrier from that dip is higher.", "HSE06": 2.23, "HISS": 2.37, "r²SCAN": 1.87, "r²SCAN+rVV10": 1.58, "RPBE": 2.62}]}]}